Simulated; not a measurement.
{"formula": "Ba3PbTe4", "space_group": "Pmmm", "property": "refractive index and optical absorption", "method": {"name": "r²SCAN+rVV10 by independent particles, moved to HSE06's gap, without excitons, local fields, phonons or spin–orbit coupling", "program": "dft", "known_error": "In our tests on 54 crystals with direct gaps over 1.2 eV, it missed the refractive index measured below the gap by 3% on average, while Abbe numbers were about a quarter too high, and absorption near the edge was often only half the measured."}, "notes": ["If p, d or f levels of Pb and Te form a band edge, spin–orbit coupling mixes them, which can shrink the spread between polarisations.", "The onsets share the error of HSE06's gap. In our tests on 56 compounds of Tl, Pb or Bi, HSE06 without spin–orbit coupling missed the measured gap by 0.5 eV on average, and was usually too wide.", "Coordinates of k are in the reciprocal axes of the conventional cell.", "The remaining notes are on the crystal's structure and ground state.", "Without spin–orbit coupling, the gap in r²SCAN+rVV10 of a compound of Pb, Bi or Po can be far wider than the real one, as it is in PbTe and Bi₂Te₃.", "With spin–orbit coupling a gap in r²SCAN+rVV10 is usually too narrow, so it needn't be nearer the real one than the gap without."], "caution": "Some of these results are doubtful; see the notes after them.", "values": {"refractive_index_at_long_wavelengths": 2.71, "electronic_permittivity": 7.35, "refractive_index_at_589_nm": 3.34, "refractive_index_at_589_nm_by_polarisation": {"along a": 3.08, "along b": 3.89, "along c": 2.99}, "birefringence_at_long_wavelengths": 0.16, "birefringence_at_589_nm": 0.909, "abbe_number": null, "onset_of_direct_absorption_at_1_per_μm_eV": 2.2, "onset_above_band_gap_eV": 0.03, "onset_of_direct_absorption_at_10_per_μm_eV": 2.26, "direct_absorption_at_589_nm_per_μm": 0, "efficiency_of_an_ideal_solar_cell_0.5_μm_thick_by_direct_absorption_percent": 18.2}, "structure": {"cell": {"a": 4.871, "b": 6.901, "c": 9.76}, "sites": [["Ba", "1a", 0, 0, 0], ["Ba", "2t", 0.5, 0.5, 0.2542], ["Pb", "1c", 0, 0, 0.5], ["Te", "1e", 0, 0.5, 0], ["Te", "1g", 0, 0.5, 0.5], ["Te", "2s", 0.5, 0, 0.2633]], "relaxed_in": "r²SCAN+rVV10", "starting_structure": "a calculated one, made by putting other elements into a structure from the Materials Project or the Crystallography Open Database and relaxing it with the learned potential PET-OMat"}, "ground_state": {"method": "r²SCAN+rVV10", "program": "dft", "energy_above_hull_meV_per_atom": 29, "magnetic_order": "none"}, "notes_on_the_results": {"notes": ["Every transition is moved up by 0.23 eV, which makes the least direct gap 2.20 eV, as in HSE06. The band gap in HSE06 is 2.18 eV, and without phonons nothing is absorbed between the two.", "The transition across r²SCAN+rVV10's least direct gap, at the zone-boundary point k = (0.5, 0.5, 0), is allowed: its Kane energy 2|p|²/m is 7.73 eV, as a mean over polarisations (0.00 along a, 23 along b and 0.00 along c).", "Some polarisation reaches 1 per μm at 2.20 eV, and at 2.57 eV all of them do, a spread of 0.36 eV. By axis, it is first reached at 2.53 eV along a, 2.20 eV along b and 2.57 eV along c.", "Up to 9 eV, the mean ε₂, smoothed by 0.1 eV, has a peak of 12 at 4.1 eV.", "The mean index rises by 0.4036 from 656 to 486 nm, for an Abbe number of 5.8, which doesn't count, since the crystal absorbs at or near those wavelengths.", "Sunlight (AM1.5G) offers 11.1 mA/cm² above the band gap of 2.18 eV, of which a film 500 nm thick on a mirror, with no reflection at its front, absorbs 10.6. With only the radiative loss of a perfect absorber with that gap, a film's efficiency would be 18.2%.", "Spin–orbit coupling, which is left out, narrows the least direct gap by 0.39 eV, and may move the onsets by as much. The absorption at 589 nm could then be much stronger. A solar cell's efficiency could be far from this one."]}, "run_times": {"this_property": ["HSE06 single point (8 atoms, 32 k-points): 13 s on 16 vCPUs (AMD EPYC).", "r²SCAN+rVV10 single point with independent-particle optics (8 atoms, 48 k-points, 24-point k-mesh for the optics, 124 bands, k·p interpolation between the k-points): 2.9 min on 4 vCPUs (Intel Xeon).", "r²SCAN+rVV10 single point with independent-particle optics (8 atoms, 48 k-points, 1 k-point for the optics, 34 empty bands): 64 s on 4 vCPUs (Intel Xeon).", "Together these used 19 vCPU-minutes."]}}